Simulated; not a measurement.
{"formula": "C14H14Br2NbO4", "space_group": "C2/c", "property": "refractive index and optical absorption", "method": {"name": "r²SCAN+rVV10 by independent particles, moved to HSE06's gap, without excitons, local fields, phonons or spin–orbit coupling", "program": "dft", "known_error": "We have no test on magnets, and in our tests on 54 other crystals with direct gaps over 1.2 eV, it missed the refractive index measured below the gap by 3% on average."}, "notes": ["In a magnet one shift for all transitions is crude, and those within an ion's own shell, which colour many such crystals, are missing.", "The onsets share the error of HSE06's gap. In our one test on a magnet of a 4d or 5d metal HSE06's gap was about 2 eV wider than the measured one, and in 44 magnetic insulators of 3d metals it missed by 0.7 eV on average.", "Coordinates of k are in the reciprocal axes of the conventional cell.", "The remaining notes are on the crystal's structure and ground state.", "Without a U, the gap in r²SCAN+rVV10 of a compound with moments on an open d shell can be several times too narrow.", "r²SCAN+rVV10 can choose the wrong magnetic order, or give one to a crystal that really has none."], "values": {"refractive_index_at_long_wavelengths": 1.86, "electronic_permittivity": 3.45, "refractive_index_at_589_nm": 2.01, "refractive_index_at_589_nm_by_polarisation": {"along b": 1.93, "at 12° from a": 1.99, "at 30° from c": 2.1}, "birefringence_at_long_wavelengths": 0.058, "birefringence_at_589_nm": 0.162, "abbe_number": null, "onset_of_direct_absorption_at_1_per_μm_eV": 2.12, "onset_above_band_gap_eV": 0.03, "onset_of_direct_absorption_at_10_per_μm_eV": 3.55, "direct_absorption_at_589_nm_per_μm": 0, "efficiency_of_an_ideal_solar_cell_0.5_μm_thick_by_direct_absorption_percent": 3.4}, "structure": {"cell": {"a": 19.421, "b": 7.219, "c": 14.242, "beta": 132.61}, "sites": [["Nb", "4e", 0, 0.0347, 0.25], ["H", "8f", 0.0163, 0.2387, 0.5992], ["H", "8f", 0.0769, 0.3623, 0.8242], ["H", "8f", 0.0984, 0.0904, 0.1432], ["H", "8f", 0.1296, 0.4132, 0.2068], ["H", "8f", 0.2005, 0.1789, 0.389], ["H", "8f", 0.1947, 0.3913, 0.7263], ["H", "8f", 0.2425, 0.382, 0.2595], ["C", "8f", 0.0635, 0.1671, 0.6897], ["C", "8f", 0.0931, 0.2311, 0.8064], ["C", "8f", 0.1071, 0.0062, 0.2133], ["C", "8f", 0.1523, 0.0938, 0.9008], ["C", "8f", 0.1609, 0.0534, 0.3421], ["C", "8f", 0.193, 0.1065, 0.0328], ["C", "8f", 0.1991, 0.4722, 0.2623], ["O", "8f", 0.1673, 0.217, 0.068], ["O", "8f", 0.2384, 0.4836, 0.3917], ["Br", "8f", 0.0624, 0.2978, 0.4181]], "relaxed_in": "r²SCAN+rVV10", "starting_structure": "a measured one from the Crystallography Open Database"}, "ground_state": {"method": "r²SCAN+rVV10", "program": "dft", "energy_above_hull_meV_per_atom": 233, "magnetic_order": "antiferromagnetic"}, "notes_on_the_results": {"notes": ["Every transition is moved up by 0.86 eV, which makes the least direct gap 2.12 eV, as in HSE06. The band gap in HSE06 is 2.08 eV, and without phonons nothing is absorbed between the two.", "The transition across r²SCAN+rVV10's least direct gap, at the zone-boundary point k = (1, 0, −0.5), is weak: its Kane energy 2|p|²/m is 0.02 eV, as a mean over polarisations. No transition at that point up to 3.0 eV higher has a mean Kane energy of 1 eV.", "The polarisations' onsets lie close together: their spread, from where one reaches 1 per μm to where all do, is 0.01 eV.", "Up to 9 eV, the mean ε₂, smoothed by 0.1 eV, has peaks of 1.2 at 3.6 eV, 2.3 at 5.2 eV, 5.1 at 6.6 eV and 5.1 at 7.1 eV.", "The mean index rises by 0.0266 from 656 to 486 nm, for an Abbe number of 38.0, which doesn't count, since the crystal absorbs at or near those wavelengths.", "Sunlight (AM1.5G) offers 12.8 mA/cm² above the band gap of 2.08 eV, of which a film 500 nm thick on a mirror, with no reflection at its front, absorbs 2.2. With only the radiative loss of a perfect absorber with that gap, a film's efficiency would be 3.4%.", "The remaining notes are on the crystal's structure and ground state.", "The spins lie 7.1 Å or more apart and hardly couple, so they would be paramagnetic at all but the lowest temperatures."]}, "run_times": {"this_property": ["HSE06 single point with band energies (70 atoms, 12 k-points, bands at 4 k-points, spin-polarised): 3.3 min on 32 vCPUs (Intel Xeon).", "r²SCAN+rVV10 single point with independent-particle optics (70 atoms, 60 k-points, 305 bands, k·p interpolation between the k-points, spin-polarised): 7.6 min on 16 vCPUs (Intel Xeon).", "r²SCAN+rVV10 single point with independent-particle optics (70 atoms, 60 k-points, 1 k-point for the optics, 94 empty bands, spin-polarised): 2.1 min on 16 vCPUs (AMD EPYC).", "Together these used 4.4 vCPU-hours."]}}